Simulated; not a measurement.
{"formula": "CeCdSn2", "space_group": "P4/mmm", "property": "relaxed structure and formation energy", "method": {"name": "r²SCAN", "program": "dft", "known_error": "On alloys and other crystals with few anions or none in our tests, it missed measured formation enthalpies by 0.05 eV per atom and volumes by 1.5% on average. Its competing phases and elements may have used any of our builds. Put on one zero, their energies agreed within 0.13 meV per atom in nine of ten, but about one magnetic run in fifty ended in another state."}, "notes": ["A learned potential took the relaxation's first steps, and DFT finished it. No distortion of lower symmetry was looked for, except any that an order of spins or orbitals brings, so the crystal may be unstable against one.", "The values with spin–orbit coupling rest on a further run, with no atom moved and the spins started along c. All the others leave it out.", "The hull is built from a list of measured and predicted phases of these elements, in the same method. Most of those were relaxed by a learned potential and then loosely by DFT, which in a few left the potential's cell as it was.", "The states at the Fermi level are averaged over about 0.1 eV.", "The formation energy is relative to fcc Ce, hcp Cd and grey Sn.", "Our list of phases has no other structure of this formula, so none was compared.", "r²SCAN leaves the 4f electron of trivalent Ce at the Fermi level, which can make an insulator a metal. A partly filled 4f shell has several states in r²SCAN, and a calculation can end in one that is up to 0.1 eV per atom above the lowest. r²SCAN puts grey tin, the reference for Sn, about 0.1 eV per atom too far below white tin, the metal (against the real difference in Mehl et al., arXiv:2010.07168). So a metal's formation energy can be about 0.1 eV too high for each Sn atom, as our fit to measured intermetallics also finds, with a wide scatter. That changes its energy above the hull only where elemental Sn is a competing phase.", "r²SCAN can give a metal moments that are too large, or that the real one lacks, and can choose the wrong order.", "The moment on Ce is the spin alone, without the orbital moment, which opposes the spin and is usually larger."], "caution": "Some of these results are doubtful; see the notes after them.", "structure": {"cell": {"a": 4.804, "c": 4.475}, "sites": [["Ce", "1a", 0, 0, 0], ["Cd", "1c", 0.5, 0.5, 0], ["Sn", "2e", 0, 0.5, 0.5]], "relaxed_in": "r²SCAN", "before_relaxation": {"source": "a calculated one from the Open Quantum Materials Database", "space_group": "P4/mmm", "cell": {"a": 4.84, "c": 4.561}, "sites": [["Ce", "1a", 0, 0, 0], ["Cd", "1c", 0.5, 0.5, 0], ["Sn", "2e", 0, 0.5, 0.5]]}}, "values": {"formation_energy_eV_per_atom": -0.526, "energy_above_hull_meV_per_atom": 0, "cohesive_energy_eV_per_atom": 3.42, "band_gap_eV": 0.0, "states_at_fermi_level_per_eV_per_atom": 0.65, "unenhanced_sommerfeld_coefficient_mJ_per_K2_per_mol_of_atoms": 1.54, "density_g_per_cm3": 7.88, "volume_Å3_per_atom": 25.82, "magnetic_order": "antiferromagnetic", "kind_of_order_is_decided_in_this_method": false, "net_moment_μB_per_formula_unit": 0.0, "formation_energy_with_spin_orbit_eV_per_atom": -0.526, "band_gap_with_spin_orbit_eV": 0.0, "states_at_fermi_level_with_spin_orbit_per_eV_per_atom": 0.66, "dimensions_of_bonding": 3, "is_polar": false, "nearest_neighbours_Å": {"Cd–Sn": 3.28, "Ce–Sn": 3.28}, "neighbours": {"Ce": "8 Sn at 3.28 Å and 4 Cd at 3.40 Å [cuboctahedron]", "Cd": "8 Sn at 3.28 Å and 4 Ce at 3.40 Å", "Sn": "4 Ce at 3.28 Å, 4 Cd at 3.28 Å and 4 Sn at 3.40 Å [cuboctahedron]"}, "lowest_mixture_of_other_formulas": [{"formula": "Ce2CdSn5", "space_group": "Pbam", "share_of_atoms": 0.69, "formation_energy_eV_per_atom": -0.538, "structure_is_by_analogy": true}, {"formula": "CeCdSn", "space_group": "P6_3/mmc", "share_of_atoms": 0.207, "formation_energy_eV_per_atom": -0.638, "structure_is_by_analogy": true}, {"formula": "CeCd11", "space_group": "Pm-3m", "share_of_atoms": 0.103, "formation_energy_eV_per_atom": -0.183, "structure_is_from": "the Materials Project"}], "energy_above_that_mixture_meV_per_atom": -5}, "notes_on_the_results": {"notes": ["The relaxed crystal is itself among the listed phases, one from OQMD.", "The magnetic order is undecided, since the lowest states are too close to rank with confidence."]}, "run_times": {"relaxation_and_ground_state": ["The learned potential PET-MAD, first guess at the structure, which DFT may not use (4 atoms): 10 s on 4 vCPUs (Intel Xeon).", "r²SCAN single point, 10 runs: from 6 s (4 atoms, 5×5×5 k-mesh, spin-polarised) to 9 s (8 atoms, 192 k-points, spin-polarised, light settings) on 4 vCPUs, summing to 68 s.", "r²SCAN single point (8 atoms, 1,000 k-points, spin-polarised): 52 s on 16 vCPUs (Intel Xeon).", "r²SCAN relaxation (4 atoms, 384 k-points, spin-polarised, 5 steps): 21 s on 4 vCPUs (Intel Xeon).", "r²SCAN relaxation, 2 runs (4 atoms, spin-polarised): 18 s (2,000 k-points, 3 steps) and 39 s (1,960 k-points, 4 steps) on 16 vCPUs (Intel Xeon).", "r²SCAN single point with band energies (8 atoms, 1,000 k-points, bands at 210 k-points, spin-polarised): 44 s on 16 vCPUs (Intel Xeon).", "r²SCAN single point with density of states (8 atoms, 108 k-points, 864-point k-mesh for the density of states, spin-polarised): 19 s on 16 vCPUs (Intel Xeon).", "r²SCAN+SOC single point with density of states (8 atoms, 108 k-points, 864-point k-mesh for the density of states): 54 s on 16 vCPUs (Intel Xeon).", "Together these used 67 vCPU-minutes."]}}